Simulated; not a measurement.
{"formula": "TlAgCu2F8", "space_group": "I422", "property": "relaxed structure and formation energy", "method": {"name": "r²SCAN+U (U = 3 eV on Cu)", "program": "our DFT code", "known_error": "On oxides, oxysalts and halides of mono- and divalent Cu in our tests, each left out of the fit of its elements' energies, it missed measured formation enthalpies by 0.02 eV per atom on average. Its competing phases and elements may have used any of our builds. Put on one zero, their energies agreed within 0.13 meV per atom in nine of ten, but about one magnetic run in fifty ended in another state."}, "notes": ["A learned potential took the relaxation's first steps, and DFT finished it. No distortion of lower symmetry was looked for, except any that an order of spins or orbitals brings, so the crystal may be unstable against one.", "The values with spin–orbit coupling rest on a further run, with no atom moved and the spins started along c. All the others leave it out. In our tests on six compounds, our DFT code and VASP differed by 0.01 eV per atom on average in the coupling's effect on the formation energy.", "The hull is built from a list of measured and predicted phases of these elements, in the same method. Most of those were relaxed by a learned potential and then loosely by DFT, which in a few left the potential's cell as it was.", "The energies of the metals with a U, and of O₂, F₂ and Cl₂, each have a shift that is fitted to measured formation enthalpies.", "Through its 8 F, Tl shares edges with 4 Ag, and corners with 8 Cu. Through its 8 F, Ag shares edges with 4 Tl, and corners with 8 Cu. Through its 4 F, Cu shares corners with 4 Tl and 4 Ag.", "The formation energy is relative to hcp Tl, fcc Ag, Cu's fitted energy and F₂'s fitted energy.", "Our list of phases has no other structure of this formula, so none was compared.", "Its gap is called direct or indirect in the zone of the magnetic cell, which is twice as large as the crystal's primitive cell and folds its bands.", "In our tests on five chlorides and bromides, the gap in r²SCAN with a U was up to 1.5 eV too narrow. We have tested no fluoride, whose gap may be several eV too narrow.", "With spin–orbit coupling a gap in r²SCAN+U is usually too narrow, so it needn't be nearer the real one than the gap without.", "r²SCAN+U can choose the wrong magnetic order, or give one to a crystal that really has none.", "Where Cu is beyond divalent, the gap and the moments can be false: r²SCAN with a U gave both to LaCuO₃, whose films are paramagnetic metals (Wang et al., arXiv:2504.07369, 2025)."], "caution": "Some of these results are doubtful; see the notes after them.", "values": {"formation_energy_eV_per_atom": -1.814, "energy_above_hull_meV_per_atom": 5, "band_gap_eV": 0.99, "gap_is_direct": true, "least_direct_gap_eV": 0.99, "density_g_per_cm3": 6.41, "volume_Å3_per_atom": 12.77, "magnetic_order": "antiferromagnetic", "kind_of_order_is_decided_in_this_method": false, "net_moment_μB_per_formula_unit": 0.0, "formation_energy_with_spin_orbit_eV_per_atom": -1.801, "band_gap_with_spin_orbit_eV": 0.86, "dimensions_of_bonding": 3, "is_polar": false, "nearest_neighbours_Å": {"Cu–F": 1.9, "Tl–F": 2.27, "Ag–F": 2.48}, "neighbours": {"Tl": "8 F at 2.27 Å [TlF₈ square antiprism]", "Ag": "8 F at 2.48 Å", "Cu": "4 F at 1.90 Å [CuF₄ square, angles 87 to 94°]", "F": "1 Cu at 1.90 Å, 1 Tl at 2.27 Å and 1 Ag at 2.48 Å"}, "shortest_distances_of_other_pairs_Å": {"Tl–Cu": 3.75, "Ag–Cu": 3.75, "Tl–Ag": 3.87, "Cu–Cu": 3.87}, "lowest_mixture_of_other_formulas": [{"formula": "CuF2", "space_group": "P2_1/c", "share_of_atoms": 0.5, "formation_energy_eV_per_atom": -1.878, "structure_is_from": "the Materials Project"}, {"formula": "TlAg2F5", "space_group": "Pnma", "share_of_atoms": 0.333, "formation_energy_eV_per_atom": -1.63, "structure_is_from": "Alexandria"}, {"formula": "TlF3", "space_group": "Pnma", "share_of_atoms": 0.167, "formation_energy_eV_per_atom": -2.022, "structure_is_from": "the Materials Project"}], "energy_above_that_mixture_meV_per_atom": 5}, "structure": {"cell": {"a": 5.468, "c": 10.247}, "sites": [["Tl", "2a", 0, 0, 0], ["Ag", "2b", 0, 0, 0.5], ["Cu", "4d", 0, 0.5, 0.25], ["F", "16k", 0.1617, 0.3054, 0.1231]], "relaxed_in": "r²SCAN+U (U = 3 eV on Cu)", "before_relaxation": {"source": "a calculated one, made by putting other elements into a structure from the Materials Project or the Crystallography Open Database and relaxing it with the learned potential PET-OMat", "space_group": "I422", "cell": {"a": 5.545, "c": 10.447}, "sites": [["Tl", "2a", 0, 0, 0], ["Ag", "2b", 0, 0, 0.5], ["Cu", "4d", 0, 0.5, 0.25], ["F", "16k", 0.1622, 0.3107, 0.1227]]}}, "notes_on_the_results": {"notes": ["The lowest orders that were compared lie within 1 meV per magnetic atom of each other, so in this method the crystal would order only below about 10 K, if at all, unless other pairs of spins couple more strongly.", "The magnetic order is undecided, since the lowest states are too close to rank with confidence.", "Occupations of the d shells' natural orbitals, out of 1 for each spin, with U = 3 eV on Cu: Cu, majority 1.00 × 2, 0.99 × 3 and minority 1.00 × 2, 0.99, 0.98, 0.24.", "The electrons with a U may settle in several states, and this is the lowest that a search found in this cell."]}, "run_times": {"relaxation_and_ground_state": ["The learned potential PET-MAD, first guess at the structure, which DFT may not use (12 atoms): 12 s on 4 vCPUs (AMD EPYC).", "Our DFT code, r²SCAN+U single point, 11 runs: from 11 s (12 atoms, 147 k-points, light settings) to 48 s (24 atoms, 64 k-points, spin-polarised, light settings) on 4 vCPUs (Intel Xeon), summing to 4.7 min.", "Our DFT code, r²SCAN+U single point, 4 runs (24 atoms, 64 k-points, spin-polarised, light settings): 17 to 27 s each on 16 vCPUs (Intel Xeon), summing to 84 s.", "Our DFT code, r²SCAN+U search for the lowest filling of the orbitals, 2 runs (spin-polarised, light settings): 18 s (24 atoms, 8 k-points) and 66 s (12 atoms, 16 k-points) on 4 vCPUs (Intel Xeon).", "Our DFT code, r²SCAN+U relaxation, 5 runs (spin-polarised): from 23 s (12 atoms, 245 k-points, 2 steps) to 37 s (12 atoms, 256 k-points, 2 steps) on 16 vCPUs (Intel Xeon), summing to 2.3 min.", "Our DFT code, r²SCAN+U single point with band energies, 3 runs (24 atoms, spin-polarised): from 30 s (128 k-points, bands at 3 k-points) to 1.8 min (128 k-points, bands at 63 k-points) on 16 vCPUs (Intel Xeon), summing to 2.8 min.", "Our DFT code, r²SCAN+U+SOC single point with band energies, 2 runs (24 atoms, 75 k-points): 63 s (bands at 9 k-points) and 83 s (with a search for the band edges over many further k-points) on 16 vCPUs (Intel Xeon).", "Together these used 2.8 vCPU-hours."]}}